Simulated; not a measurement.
{"formula": "ScHf2Fe", "space_group": "Cmcm", "property": "altermagnetism and spin splitting", "method": {"name": "r²SCAN", "program": "dft", "known_error": "Its classing of a given order agreed with a second analysis for all 137 antiferromagnets in our tests, so it is as sure as the calculated order and structure."}, "notes": ["The values leave out spin–orbit coupling.", "The remaining notes are on the crystal's structure and ground state.", "r²SCAN puts the magnetic metals Cr, Fe and Co too low in energy beside many of their compounds, so one that has been made can seem unstable, most of all where that element is among its competing phases.", "r²SCAN can give a metal moments that are too large, or that the real one lacks, and can choose the wrong order."], "values": {"is_altermagnet": false, "largest_spin_moment_within_a_sphere_μB": 1.69}, "structure": {"cell": {"a": 3.387, "b": 11.139, "c": 8.391}, "sites": [["Sc", "4c", 0, 0.0615, 0.25], ["Hf", "8f", 0, 0.3595, 0.0595], ["Fe", "4c", 0, 0.7546, 0.25]], "relaxed_in": "r²SCAN", "starting_structure": "a calculated one from the Alexandria database"}, "ground_state": {"method": "r²SCAN", "program": "dft", "energy_above_hull_meV_per_atom": 111, "magnetic_order": "antiferromagnetic"}, "notes_on_the_results": {"notes": ["In the calculated order, spins are parallel out to 3.39 Å, and opposed in all of the Fe–Fe pairs at 4.53 Å and in all at 5.82 Å. The real crystal's pattern can be another.", "It isn't an altermagnet, since a translation takes one spin's atoms to the other's, which makes the two spins' bands the same at every k-point. None of the orders that were searched is one."]}}